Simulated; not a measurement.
{"formula": "TcC3O3Cl", "space_group": "I-43m", "property": "spin–orbit splittings at the band edges", "method": {"name": "r²SCAN with spin–orbit coupling", "program": "dft", "known_error": "In our tests on 11 semiconductors with no atom heavier than tellurium, r²SCAN's split-off energies were typically 5% under the measured ones (in Carrier and Wei, arXiv:cond-mat/0403409), while its gaps are usually too narrow, and its spin splittings have had only one test against measurement (Sakano et al., arXiv:1205.3005)."}, "notes": ["The bands, and so the gap, were made self-consistent with spin–orbit coupling, with no atom moved.", "The remaining notes are on the crystal's structure and ground state.", "In a crystal of molecules, the gap in r²SCAN+rVV10 was typically 35 to 45% narrower than by G₀W₀ in our tests."], "structure": {"cell": {"a": 10.113}, "sites": [["Tc", "8c", 0.1349, 0.1349, 0.1349], ["C", "24g", 0.1368, 0.1368, 0.3216], ["O", "24g", 0.1387, 0.1387, 0.435], ["Cl", "8c", 0.382, 0.382, 0.382]], "relaxed_in": "r²SCAN+rVV10", "starting_structure": "a calculated one from the Materials Cloud three-dimensional crystals database, as copied in the data set Massive Atomic Diversity"}, "values": {"r²SCAN_gap_without_the_coupling_eV": 3.36, "r²SCAN_gap_with_the_coupling_eV": 3.32, "valence_top_at": "H", "conduction_bottom_at": "H", "valence_spin_splitting_meV": 0, "conduction_split_off_energy_eV": 0.024, "conduction_spin_splitting_meV": 0, "conduction_spin_splitting_coefficient_α_eV_Å": "under 0.05"}, "ground_state": {"method": "r²SCAN+rVV10", "program": "dft", "energy_above_hull_meV_per_atom": 131, "magnetic_order": "none"}, "notes_on_the_results": {"notes": ["Without the coupling, the valence edge at H is a threefold level. With it, the second pair of levels there lies under 1 meV lower than the first, and the third 35 meV lower. The closest fit to one threefold level has a split-off energy of 35 meV. That doesn't count as a value, since without the coupling another level lies only 141 meV beyond it, and may be among those pairs.", "Without the coupling, the conduction edge at H is a threefold level. With it, the edge there is twofold, counting spins, and a fourfold level lies 24 meV higher, which is the split-off energy.", "Spins at the valence edge: the band's two branches lie within 1 meV of each other. At H the level is fourfold, or nearly, so no one linear coefficient describes it.", "Spins at the conduction edge: the band's two branches lie within 1 meV of each other. Near H they have no splitting that is linear in k, or one with a coefficient under 0.05 eV Å."]}, "run_times": {"this_property": ["r²SCAN single point, 2 runs (32 atoms): 16 s (3×3×3 k-mesh) and 34 s (5×5×5 k-mesh) on 4 vCPUs (Intel Xeon).", "r²SCAN single point with band energies (32 atoms, 3×3×3 k-mesh, bands at 22 k-points): 8 s on 16 vCPUs (AMD EPYC).", "r²SCAN single point with band energies (32 atoms, 3×3×3 k-mesh, bands at 10 k-points): 34 s on 4 vCPUs (Intel Xeon).", "r²SCAN+SOC single point with band energies (32 atoms, 3×3×3 k-mesh, with a search for the band edges over many further k-points): 3.2 min on 16 vCPUs (Intel Xeon).", "Together these used 60 vCPU-minutes."]}}